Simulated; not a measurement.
{"material": "amorphous SiO₂/largely crystalline HfO₂ with an oxide layer of 50% B and 50% V", "family": "dipole layers between amorphous silica and largely crystalline hafnia", "design": {"dopant": "B", "codopant": "V", "share": 50}, "added_cations_1e14_per_cm2": {"B": 3.63, "V": 3.63}, "method": "Learned potentials made this structure. NEP89 quenched the two films, and PET-MAD relaxed them, and then, with every mass set to 25 u, melted the middle of the stack at 5000 K, held it at 3200 K for 4.5 ps, cooled it to 1400 K in 9 ps and then to 100 K, and relaxed it. r²SCAN at 500 eV (PAW, Γ point, dipole correction) then relaxed it for up to 12 steps, towards 0.12 eV/Å. Atoms tagged 0 stayed where the potentials put them, and those tagged 2 moved as one body. The undoped stacks' and crystalline oxides' values were calculated beforehand in the DFT code, with the same PAW files. A threshold shift is the vacuum step of a blank, which is the same stack with a layer of HfO₂, less this stack's.", "check_against_measurements": "This method missed its check: for six elements, differences between mean shifts were 0.32 V off, where 0.25 was allowed and predicting no change gives 0.44. That supports a large change's direction, and not its size. The other quantities are unchecked. No measured shift was compared for B. No measured shift was compared for V.", "limits": "There is no silicon channel, gate metal or fixed charge, and the layer was put at the interface by hand. The potentials have no explicit long-range electrostatics. PET-MAD's energies favour large dipoles more than r²SCAN's do, so it probably exaggerates differences between layers. The slab's free faces can set its gap. The melt's height is fixed by an assumed volume for each oxide, which the added thickness mostly repeats.", "note": "This is one small glass. Its step scatters from glass to glass by 0.6 to 1.2 V, depending on the layer, so only the mean of many is a prediction. A state's shares are as the DFT code divides it among the atoms, and another division would give other shares.", "zero_of_the_shifts": "The blank only adds HfO₂ to HfO₂, which should shift nothing, yet its vacuum step lies 0.26 ± 0.05 V from that of the stack with no layer, for an unknown cause. So the zero of these shifts is unsure by about that much, and those from the blank were mostly more negative than the measured ones. This layer's mean shift is negative from the blank and positive from the stack with no layer, so the calculation doesn't show which way it moves a threshold.", "threshold_shift_of_all_cells_V": {"mean": -0.164, "standard_error": 0.074, "cells": 119, "mean_from_the_stack_with_no_layer": 0.111}, "r2SCAN": {"vacuum_step_hafnia_less_silica_eV": -1.079, "slab_gap_eV": 2.42, "highest_filled_state_shares": {"O": 0.94, "Si": 0.0, "Hf": 0.06, "V": 0.0, "B": 0.0}, "lowest_empty_state_shares": {"O": 0.26, "Si": 0.01, "Hf": 0.03, "V": 0.7, "B": 0.01}, "threshold_shift_V": -0.286, "largest_force_left_eV_per_angstrom": 0.215, "dopants": {"B": {"effective_coordination_number": 2.98, "oxygen_bond_angstrom": 1.368, "share_of_its_oxygens_on_Si": 0.18, "share_of_its_oxygens_on_Hf": 0.45}, "V": {"effective_coordination_number": 3.75, "oxygen_bond_angstrom": 1.702, "share_of_its_oxygens_on_Si": 0.25, "share_of_its_oxygens_on_Hf": 0.44}}, "Si_O_Si_bridges": 44, "oxygens_on_one_Si": 8, "O_O_bonds": 0}, "structure_from_the_learned_potentials": {"cell_angstrom": [10.5, 10.5, 29.0], "elements": "O O O O O Si Si O Si Si Si Si O O O O O O Si O O O Si O Si Si O Si Si O O O O O O Si O O O O Si O O O O Si Si Si O O O Si Si Si O O O O O O O Si O O O Si O O Si Si O O Hf O O O Hf Hf O O O O Hf O O Hf O O Hf O Hf O O O Hf O O O O O Hf Hf O O O O O O O Hf O O O O O O O Hf Hf Hf Hf O O O O O Hf O O Hf Hf O O Hf Hf O O Hf Hf O Hf Hf O O O V O B O O O B V V O V O O O O O O B O O B O O", "tags": "000111011101001011000011101100111010001100010100101011000010011110001111122112112121112111222211122221122222211211121122211122222212112112111221111111111111111111111111", "positions_angstrom": [[0.65, 7.372, 8.457], [7.923, 1.244, 8.686], [8.606, 9.774, 5.673], [2.162, 2.795, 12.966], [3.282, 9.824, 10.165], [8.385, 6.311, 9.59], [7.054, 9.508, 6.116], [5.221, 6.946, 11.823], [8.377, 2.744, 9.012], [4.855, 5.367, 11.917], [3.577, 5.791, 7.048], [2.483, 7.188, 15.393], [9.646, 9.429, 7.981], [1.666, 3.479, 5.121], [9.014, 7.758, 9.936], [0.365, 2.667, 7.219], [10.39, 3.639, 11.76], [2.251, 6.384, 11.158], [6.63, 6.561, 6.851], [2.725, 1.775, 6.743], [2.504, 6.864, 6.449], [7.392, 6.573, 8.296], [2.638, 1.268, 12.624], [1.583, 0.824, 11.442], [7.397, 4.354, 11.546], [6.426, 0.661, 8.423], [5.609, 0.533, 9.792], [0.031, 3.963, 10.195], [10.016, 9.482, 6.413], [9.395, 3.806, 5.348], [9.914, 2.665, 9.479], [9.644, 5.228, 9.608], [5.424, 9.298, 11.724], [0.58, 0.2, 6.23], [5.96, 4.265, 12.243], [1.262, 1.297, 7.232], [8.175, 3.65, 7.661], [7.003, 2.709, 5.422], [7.584, 3.271, 10.356], [4.224, 4.859, 10.511], [0.353, 3.848, 6.072], [1.536, 0.612, 8.661], [5.041, 6.431, 7.14], [4.107, 1.118, 11.903], [3.737, 4.37, 6.302], [2.404, 6.145, 12.782], [5.783, 1.675, 5.731], [3.136, 2.977, 5.737], [8.312, 4.339, 12.898], [4.432, 2.27, 5.004], [2.638, 0.429, 13.988], [7.929, 3.869, 6.075], [2.737, 5.251, 10.042], [1.762, 10.418, 10.113], [6.676, 9.743, 7.689], [6.801, 7.912, 5.946], [5.627, 1.62, 7.366], [6.175, 0.134, 5.29], [3.724, 5.248, 13.048], [0.434, 5.36, 6.689], [0.163, 8.031, 5.996], [10.226, 8.495, 9.171], [0.617, 9.284, 10.239], [7.486, 5.804, 10.825], [2.584, 7.428, 13.767], [0.928, 6.899, 6.902], [2.892, 5.455, 8.479], [7.207, 5.324, 5.964], [4.61, 10.427, 10.908], [0.824, 3.685, 13.075], [1.618, 4.089, 10.012], [6.904, 8.38, 16.894], [8.683, 4.861, 20.01], [1.473, 0.17, 21.983], [10.217, 8.275, 23.993], [6.716, 6.501, 20.313], [6.56, 7.926, 18.782], [3.22, 1.586, 22.466], [10.141, 6.523, 20.327], [10.444, 4.034, 19.916], [6.721, 0.216, 23.938], [9.522, 8.37, 16.673], [10.218, 6.835, 22.47], [2.421, 10.345, 17.993], [3.618, 1.527, 16.398], [10.086, 7.571, 18.532], [4.968, 7.949, 22.179], [3.119, 9.447, 20.342], [1.486, 0.254, 19.849], [1.892, 3.678, 17.016], [4.969, 9.422, 23.568], [8.48, 5.421, 21.984], [3.219, 0.217, 23.939], [8.466, 7.947, 22.182], [2.213, 0.01, 15.889], [5.715, 0.425, 16.058], [6.874, 3.998, 19.762], [6.715, 8.275, 23.996], [4.969, 2.701, 22.176], [6.721, 5.466, 23.938], [4.969, 4.172, 23.567], [1.57, 5.289, 19.899], [4.993, 1.228, 18.219], [10.222, 5.466, 23.943], [3.219, 5.467, 23.941], [3.22, 8.277, 23.994], [8.48, 0.169, 21.984], [1.472, 5.419, 21.984], [10.221, 0.215, 23.941], [7.483, 10.086, 16.271], [0.824, 8.92, 19.244], [8.47, 2.698, 22.181], [1.274, 2.034, 18.708], [10.104, 0.904, 20.326], [0.688, 1.355, 16.24], [1.469, 7.948, 22.183], [8.551, 8.574, 19.207], [2.833, 8.242, 18.758], [3.218, 6.837, 22.468], [6.717, 6.836, 22.47], [1.47, 9.422, 23.569], [1.171, 5.252, 13.301], [3.265, 4.129, 19.678], [10.369, 3.225, 14.314], [4.974, 0.174, 21.983], [10.221, 3.025, 23.991], [8.47, 9.421, 23.568], [6.718, 3.026, 23.992], [1.472, 2.698, 22.179], [1.472, 4.171, 23.568], [8.235, 0.116, 19.822], [3.222, 3.026, 23.993], [6.538, 9.347, 20.195], [5.239, 5.038, 19.869], [6.718, 1.588, 22.468], [1.468, 6.564, 18.332], [4.735, 3.83, 17.597], [8.473, 4.171, 23.568], [4.903, 10.472, 19.904], [6.686, 1.289, 20.388], [3.32, 2.509, 18.383], [10.221, 1.585, 22.467], [4.97, 5.422, 21.982], [3.288, 1.48, 20.237], [9.513, 3.572, 17.321], [0.586, 2.698, 17.262], [7.991, 9.647, 14.374], [5.898, 8.091, 12.145], [9.138, 7.666, 13.856], [0.88, 6.811, 15.557], [5.292, 6.263, 18.189], [8.014, 8.493, 13.674], [8.71, 3.828, 14.513], [4.868, 5.306, 16.713], [0.623, 9.443, 14.896], [10.239, 8.077, 15.167], [3.18, 6.708, 20.281], [4.756, 8.851, 18.534], [8.852, 5.743, 18.072], [7.051, 7.986, 12.861], [8.243, 0.473, 17.86], [7.831, 2.612, 15.012], [9.046, 4.842, 17.026], [2.792, 8.5, 16.294], [3.41, 5.992, 15.951], [4.839, 1.037, 16.838], [6.055, 5.223, 15.675], [8.817, 5.166, 15.734]]}, "structure_after_r2SCAN": {"cell_angstrom": [10.5, 10.5, 29.0], "elements": "O O O O O Si Si O Si Si Si Si O O O O O O Si O O O Si O Si Si O Si Si O O O O O O Si O O O O Si O O O O Si Si Si O O O Si Si Si O O O O O O O Si O O O Si O O Si Si O O Hf O O O Hf Hf O O O O Hf O O Hf O O Hf O Hf O O O Hf O O O O O Hf Hf O O O O O O O Hf O O O O O O O Hf Hf Hf Hf O O O O O Hf O O Hf Hf O O Hf Hf O O Hf Hf O Hf Hf O O O V O B O O O B V V O V O O O O O O B O O B O O", "tags": "000111011101001011000011101100111010001100010100101011000010011110001111122112112121112111222211122221122222211211121122211122222212112112111221111111111111111111111111", "positions_angstrom": [[0.65, 7.372, 8.457], [7.923, 1.244, 8.686], [8.606, 9.774, 5.673], [2.069, 2.805, 13.029], [3.231, 9.86, 10.184], [8.361, 6.333, 9.598], [7.054, 9.508, 6.116], [4.974, 7.007, 11.469], [8.291, 2.764, 9.015], [4.683, 5.457, 11.862], [3.577, 5.791, 7.048], [1.931, 7.291, 15.311], [9.646, 9.429, 7.981], [1.666, 3.479, 5.121], [9.007, 7.77, 9.938], [0.365, 2.667, 7.219], [10.407, 3.769, 11.775], [2.025, 6.277, 11.139], [6.63, 6.561, 6.851], [2.725, 1.775, 6.743], [2.504, 6.864, 6.449], [7.392, 6.573, 8.296], [2.523, 1.288, 12.605], [1.504, 0.93, 11.372], [7.24, 4.381, 11.474], [6.426, 0.661, 8.423], [5.568, 0.579, 9.781], [-0.044, 3.974, 10.194], [10.016, 9.482, 6.413], [9.395, 3.806, 5.348], [9.788, 2.66, 9.574], [9.588, 5.233, 9.591], [5.362, 9.346, 11.687], [0.58, 0.2, 6.23], [5.843, 4.437, 12.242], [1.262, 1.297, 7.232], [8.175, 3.65, 7.661], [7.003, 2.709, 5.422], [7.362, 3.335, 10.242], [4.014, 4.724, 10.592], [0.353, 3.848, 6.072], [1.536, 0.612, 8.661], [5.041, 6.431, 7.14], [4.022, 1.138, 11.934], [3.737, 4.37, 6.302], [2.218, 6.201, 12.78], [5.783, 1.675, 5.731], [3.136, 2.977, 5.737], [8.183, 4.084, 12.759], [4.432, 2.27, 5.004], [2.377, 0.356, 13.891], [7.929, 3.869, 6.075], [2.597, 5.184, 10.012], [1.716, 10.446, 10.114], [6.676, 9.743, 7.689], [6.801, 7.912, 5.946], [5.627, 1.62, 7.366], [6.175, 0.134, 5.29], [3.643, 5.509, 13.073], [0.434, 5.36, 6.689], [0.163, 8.031, 5.996], [10.223, 8.495, 9.172], [0.604, 9.284, 10.247], [7.466, 5.854, 10.846], [2.181, 7.54, 13.703], [0.928, 6.899, 6.902], [2.892, 5.455, 8.479], [7.207, 5.324, 5.964], [4.552, 10.49, 10.899], [0.739, 3.71, 13.142], [1.512, 4.012, 9.845], [6.305, 8.456, 16.749], [7.918, 4.956, 19.813], [0.804, 0.159, 21.808], [9.548, 8.264, 23.818], [6.091, 6.498, 20.125], [5.944, 7.944, 18.613], [2.551, 1.575, 22.291], [9.492, 6.586, 20.14], [9.66, 4.068, 19.803], [6.052, 0.206, 23.762], [8.951, 8.536, 16.492], [9.549, 6.824, 22.294], [1.936, 10.765, 17.832], [3.208, 1.599, 16.142], [9.489, 7.599, 18.318], [4.3, 7.938, 22.004], [2.448, 9.428, 20.139], [0.856, 0.272, 19.653], [1.377, 3.556, 16.742], [4.3, 9.412, 23.393], [7.811, 5.41, 21.808], [2.55, 0.206, 23.764], [7.797, 7.936, 22.006], [1.751, 0.078, 15.767], [5.349, 0.539, 15.897], [6.159, 4.023, 19.59], [6.046, 8.264, 23.82], [4.3, 2.69, 22.001], [6.052, 5.455, 23.763], [4.301, 4.161, 23.391], [0.832, 5.184, 19.747], [4.453, 1.234, 18.041], [9.553, 5.455, 23.768], [2.551, 5.456, 23.766], [2.551, 8.266, 23.818], [7.812, 0.158, 21.808], [0.803, 5.408, 21.809], [9.553, 0.204, 23.766], [7.064, 10.085, 16.118], [0.323, 8.978, 18.816], [7.801, 2.687, 22.006], [0.545, 2.15, 18.564], [9.475, 0.87, 20.158], [0.099, 1.25, 16.107], [0.8, 7.937, 22.007], [7.962, 8.59, 19.037], [2.266, 8.097, 18.682], [2.549, 6.826, 22.293], [6.048, 6.826, 22.294], [0.801, 9.411, 23.393], [1.115, 5.244, 13.448], [2.546, 4.084, 19.499], [10.208, 3.252, 14.327], [4.305, 0.163, 21.808], [9.552, 3.014, 23.815], [7.801, 9.41, 23.393], [6.049, 3.016, 23.817], [0.803, 2.687, 22.004], [0.803, 4.16, 23.393], [7.602, 0.123, 19.656], [2.553, 3.015, 23.817], [5.91, 9.357, 20.011], [4.496, 5.022, 19.686], [6.05, 1.577, 22.292], [0.81, 6.485, 18.202], [4.108, 3.853, 17.515], [7.804, 4.16, 23.392], [4.268, 10.49, 19.719], [6.034, 1.286, 20.213], [2.679, 2.418, 18.152], [9.552, 1.574, 22.291], [4.302, 5.411, 21.807], [2.638, 1.469, 20.088], [8.994, 3.657, 17.116], [0.001, 2.681, 17.023], [7.729, 9.488, 14.271], [5.636, 8.064, 12.026], [8.845, 7.592, 13.56], [0.318, 6.979, 15.45], [4.613, 6.301, 18.04], [7.668, 8.338, 13.551], [8.481, 3.699, 14.411], [4.245, 5.301, 16.591], [0.191, 9.519, 14.662], [9.703, 8.246, 14.972], [2.578, 6.636, 20.118], [4.117, 8.847, 18.389], [8.198, 5.798, 17.832], [6.598, 7.781, 12.936], [7.712, 0.512, 17.712], [7.652, 2.432, 14.872], [8.46, 4.894, 16.809], [2.219, 8.577, 16.27], [2.801, 6.05, 15.864], [4.408, 1.11, 16.642], [5.472, 5.228, 15.604], [8.249, 5.143, 15.49]]}, "run_times": ["melt and quench of 2 cells with the learned potential PET-MAD, 64 runs (168 atoms): 3,073 to 8,856 s each on 4 vCPUs (AMD EPYC, Intel Xeon).", "r²SCAN relaxation, 128 runs (168 atoms): 133 to 904 s each on 16 vCPUs (AMD EPYC, Intel Xeon).", "HSE06 single point, 4 runs (168 atoms): 426 to 1,150 s each on 16 vCPUs (AMD EPYC, Intel Xeon)."]}